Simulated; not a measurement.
{"formula": "SrAgZnSi2", "space_group": "I-4m2", "property": "relaxed structure and formation energy", "method": {"name": "r²SCAN", "program": "dft", "known_error": "On alloys and other crystals with few anions or none in our tests, it missed measured formation enthalpies by 0.05 eV per atom and volumes by 1.5% on average. Its competing phases and elements may have used one too. Put on one zero, their energies agreed within 0.13 meV per atom in nine of ten, but about one magnetic run in fifty ended in another state."}, "notes": ["A learned potential took the relaxation's first steps, and DFT finished it. No distortion of lower symmetry was looked for, except any that an order of spins or orbitals brings, so the crystal may be unstable against one.", "The hull is built from a list of measured and predicted phases of these elements, in the same method. Most of those were relaxed by a learned potential and then loosely by DFT, which in a few left the potential's cell as it was.", "In our tests the cohesive energies of 22 transition metals missed by 0.4 eV per atom on average, and a compound carries its elements' errors in proportion.", "The states at the Fermi level are averaged over about 0.1 eV.", "Our list of phases has no other structure of this formula, so none was compared."], "values": {"formation_energy_eV_per_atom": -0.345, "energy_above_hull_meV_per_atom": 0, "cohesive_energy_eV_per_atom": 3.44, "band_gap_eV": 0.0, "states_at_fermi_level_per_eV_per_atom": 0.22, "unenhanced_sommerfeld_coefficient_mJ_per_K2_per_mol_of_atoms": 0.51, "density_g_per_cm3": 5.38, "volume_Å3_per_atom": 19.56, "magnetic_order": "none", "dimensions_of_bonding": 3, "is_polar": false, "nearest_neighbours_Å": {"Si–Si": 2.37, "Ag–Si": 2.6, "Zn–Si": 2.6, "Sr–Si": 3.27}, "neighbours": {"Sr": "8 Si at 3.27 Å, 4 Ag at 3.40 Å and 4 Zn at 3.40 Å", "Ag": "4 Si at 2.60 Å, 4 Zn at 3.05 Å and 4 Sr at 3.40 Å", "Zn": "4 Si at 2.60 Å, 4 Ag at 3.05 Å and 4 Sr at 3.40 Å", "Si": "1 Si at 2.37 Å, 2 Ag at 2.60 Å, 2 Zn at 2.60 Å and 4 Sr at 3.27 Å"}, "lowest_mixture_of_other_formulas": [{"formula": "Sr2AgSi3", "space_group": "Fmmm", "share_of_atoms": 0.565, "formation_energy_eV_per_atom": -0.532, "structure_is_by_analogy": true}, {"formula": "Ag2Zn", "space_group": "P-62m", "share_of_atoms": 0.159, "formation_energy_eV_per_atom": -0.038, "structure_is_from": "Alexandria"}, {"formula": "Sr4Zn51", "space_group": "R-3", "share_of_atoms": 0.159, "formation_energy_eV_per_atom": -0.219, "structure_is_from": "the Materials Project"}, {"formula": "Si", "share_of_atoms": 0.117}], "energy_above_that_mixture_meV_per_atom": -4}, "structure": {"cell": {"a": 4.313, "c": 10.517}, "sites": [["Sr", "2a", 0, 0, 0], ["Ag", "2c", 0, 0.5, 0.25], ["Zn", "2d", 0, 0.5, 0.75], ["Si", "4e", 0, 0, 0.3872]], "relaxed_in": "r²SCAN", "before_relaxation": {"source": "a calculated one from the Open Quantum Materials Database", "space_group": "I-4m2", "cell": {"a": 4.348, "c": 10.521}, "sites": [["Sr", "2a", 0, 0, 0], ["Ag", "2c", 0, 0.5, 0.25], ["Zn", "2d", 0, 0.5, 0.75], ["Si", "4e", 0, 0, 0.387]]}}, "notes_on_the_results": {"notes": ["The formation energy is relative to fcc Sr (ferromagnetic in r²SCAN, unlike the real metal; the moments lower it by about 8 meV per atom), fcc Ag, hcp Zn and diamond Si.", "The relaxed crystal is itself among the listed phases, one from OQMD.", "No lower state came from starting with parallel spins."]}, "run_times": {"relaxation_and_ground_state": ["The learned potential PET-MAD, first guess at the structure, which DFT may not use (5 atoms): 13 s on 4 vCPUs (AMD EPYC).", "r²SCAN single point, 5 runs (5 atoms): from 6 s (400 k-points, light settings) to 12 s (400 k-points, spin-polarised, light settings) on 4 vCPUs (AMD EPYC), summing to 51 s.", "r²SCAN relaxation, 2 runs (5 atoms, 4 steps): 13 s (400 k-points) and 17 s (864 k-points) on 4 vCPUs (AMD EPYC).", "r²SCAN single point with band energies (5 atoms, 512 k-points, bands at 199 k-points): 22 s on 4 vCPUs (AMD EPYC).", "Together these used 7.7 vCPU-minutes."]}}